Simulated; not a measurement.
{"formula": "K3Sr2AmO6", "space_group": "C2/m", "property": "magnetic ordering temperature, exchange couplings and magnons", "method": {"name": "r²SCAN fit to collinear orders' energies, with a classical Monte Carlo", "program": "The DFT code and UppASD 6.0.2", "known_error": "Our tests had too few crystals with such spins to give its error."}, "notes": ["These values belong to the calculated collinear order, which may well not be the real one, and another order would have others.", "The couplings are from the energies of collinear orders, with the relaxed crystal held. 10 runs were made, in cells of up to 24 atoms. The k-meshes have 24 to 32 points.", "The Curie–Weiss temperature is much rougher than an ordering temperature, and can have the wrong sign where couplings compete.", "With the same couplings, quantum spins S would have mean-field and Curie–Weiss temperatures (S + 1)/S times as large as these classical ones.", "The remaining notes are on the crystal's structure and ground state.", "Nearly all the compounds of Am from which the hull is built are copies of like elements' compounds, so a missing competing phase is likelier than usual.", "A partly filled 5f shell has several states in r²SCAN, and a calculation can end in one that is up to 0.1 eV per atom above the lowest, with another gap and another ranking of the magnetic orders. In our tests against measurement, r²SCAN bound trivalent americium too weakly, by about 0.8 eV for each Am atom, and tetravalent by 0.4. So it can make americium divalent where it really isn't.", "r²SCAN puts the filled 5f levels of americium too high and the empty ones too low, so the real gap may be much wider than r²SCAN's, as it was by 1.5 to 2 eV in our tests of three dioxides.", "With spin–orbit coupling a gap in r²SCAN is usually too narrow, so it needn't be nearer the real one than the gap without.", "r²SCAN can choose the wrong magnetic order, or give one to a crystal that really has none."], "caution": "Some of these results are doubtful; see the notes after them.", "structure": {"cell": {"a": 6.253, "b": 10.818, "c": 6.52, "beta": 108.81}, "sites": [["K", "2a", 0, 0, 0], ["K", "4g", 0, 0.3335, 0], ["Sr", "4h", 0, 0.1667, 0.5], ["Am", "2d", 0, 0.5, 0.5], ["O", "4i", 0.2751, 0, 0.6924], ["O", "8j", 0.2103, 0.3547, 0.6944]], "relaxed_in": "r²SCAN", "starting_structure": "a guess, made by putting other elements into another crystal's structure, with its cell estimated from like compounds, by learned potentials and a fit to DFT's volumes"}, "values": {"curie_temperature_K": null}, "ground_state": {"method": "r²SCAN", "program": "dft", "energy_above_hull_meV_per_atom": 0, "magnetic_order": "ferromagnetic", "kind_of_order_is_decided_in_this_method": false}, "notes_on_the_results": {"notes": ["Because of the f moments of Am, none of the figures below is given as a value.", "They are fitted to E = −Σ J e·e over pairs of unit vectors, so a positive J favours parallel spins. There are 5 couplings, out to 8.3 Å, which take in those of longer bonds. They have as many terms as there are energies, so nothing tests the fit. The spins are Am 4.0 μB, by the orders' net moments. Spin–orbit coupling is left out, and the functional describes the f moments of Am badly, so what follows may be far from the truth.", "The chief couplings in meV, each with the first atom's number of such neighbours: Am–Am +0.12 (6 at 6.25 Å), +0.02 (2 at 6.52 Å), −0.05 (2 at 7.44 Å), +0.02 (4 at 8.27 Å).", "All of one atom's couplings add up to: Am +0.72 meV.", "This order isn't quite stable in the model, but cooling it in UppASD finds nothing that is lower by a thousandth of its energy.", "In a classical Monte Carlo (UppASD) it orders at 1.6 K, against 2.8 K in mean field. In one direction the order has next to no stiffness, so the Monte Carlo's figure depends much on the shape of the sample that was simulated, and isn't given as a value. The Curie–Weiss temperature is +2.8 K for these classical spins.", "Magnons, by UppASD's linear spin-wave theory without anisotropy: their band is 0.62 meV wide, and some spins twist almost freely, at least in one direction, so no stiffness is given for the long waves.", "The remaining notes are on the crystal's structure and ground state.", "The ground state's moments on americium are the spins alone, without the orbital moments that spin–orbit coupling brings. The real moments on americium, and their order, may be quite different, or they may vanish.", "The magnetic order is undecided, since the lowest states are too close to rank with confidence.", "The gap depends on the order: in r²SCAN and on the same k-points, another state, with opposed spins and no net moment, has a gap that is 0.08 eV wider."]}, "run_times": {"this_property": ["r²SCAN single point, 8 runs (24 atoms, spin-polarised): from 21 s to 60 s (both of those: 32 k-points) on 16 vCPUs (Intel Xeon), summing to 4.6 min.", "r²SCAN single point, 2 runs (24 atoms, 24 k-points, spin-polarised): 57 to 76 s each on 4 vCPUs (Intel Xeon).", "UppASD, classical Heisenberg Monte Carlo temperature scan with the model's ground state and spin waves (1 spin and 7 couplings per cell, supercells of some thousands of spins): 26 s on 16 vCPUs (AMD EPYC).", "Together these used 89 vCPU-minutes."]}}